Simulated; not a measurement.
{"formula": "NbPd6Au", "space_group": "P4/mmm", "property": "surface energy and work function", "of": {"face": "(1 0 0)", "terminations": ["4 Pd, with NbPd2Au at 1.97 Å beneath it as cut", "NbPd2Au, with 4 Pd at 1.97 Å beneath it as cut"]}, "method": {"name": "r²SCAN on a slab", "program": "dft", "known_error": "In our r²SCAN tests, work functions were 0.2 eV too low on average and up to 0.7 (37 faces of 16 crystals), and five elements' mean surface energies within 21% of measurement; compounds' are untested."}, "notes": ["The surface stress is rough: in our test on one face of a metal, it went from 0.8 to 1.9 N/m with the mesh and the thickness.", "The slab's two sides differ, so its energy and stress are their means, and any pair of numbers is in the order of the terminations.", "The slab is bare and stoichiometric. A learned potential (PET-OMat) chose its cut and starting positions, from which r²SCAN relaxed it, with its middle held. A reconstruction may have been missed, and no other thickness was tried.", "The values leave out spin–orbit coupling."], "structure": {"cell": {"a": 3.944, "c": 7.938}, "sites": [["Nb", "1a", 0, 0, 0], ["Pd", "1c", 0.5, 0.5, 0], ["Pd", "1d", 0.5, 0.5, 0.5], ["Pd", "4i", 0, 0.5, 0.2391], ["Au", "1b", 0, 0, 0.5]], "relaxed_in": "r²SCAN", "starting_structure": "a calculated one from the Alexandria database", "slab": {"atoms": 24, "thickness_A": 11.8, "surface_cell": {"a": 3.94, "b": 7.94, "gamma": 90.0}}}, "values": {"mean_surface_energy_J_per_m2": 1.87, "work_function_eV": [4.84, 4.7], "mean_tensile_surface_stress_averaged_over_directions_N_per_m": 2.3, "outer_atoms_move_out_from_slab_middle_A": [{"Pd": -0.06}, {"Nb": -0.19, "Pd": 0.04, "Au": 0.08}]}, "ground_state": {"method": "r²SCAN", "program": "dft", "energy_above_hull_meV_per_atom": 0, "magnetic_order": "none"}, "notes_on_the_results": {"notes": ["The cut breaks 25.6 Pd–Pd (2.74 to 2.86 Å), 12.8 Nb–Pd (2.74 to 2.79 Å) and 12.8 Pd–Au (2.79 to 2.86 Å) bonds per nm², for the two new faces together."]}, "run_times": {"this_property": ["The learned potential PET-OMat, first guess at the structure, which DFT may not use (8 atoms): 13 s on 4 vCPUs (Intel Xeon).", "The learned potential PET-OMat, screening and relaxations of candidate slabs, 3 runs (at most 112 atoms): from 15 s (1 face) to 2.7 min (13 faces) on 16 vCPUs, summing to 3.6 min.", "r²SCAN relaxation in a fixed cell, 4 runs (cell with vacuum): from 30 s (24 atoms, 50 k-points, 4 steps) to 3.4 min (48 atoms, 25 k-points, 4 steps) on 16 vCPUs (Intel Xeon), summing to 5.8 min.", "r²SCAN single point, 4 runs: from 19 s (8 atoms, 1,764 k-points) to 95 s (16 atoms, 196 k-points, cell with vacuum) on 4 vCPUs (Intel Xeon), summing to 3.3 min.", "r²SCAN single point, 4 runs: from 22 s (16 atoms, 931 k-points) to 2.0 min (48 atoms, 49 k-points, cell with vacuum) on 16 vCPUs, summing to 4.8 min.", "Together these used 4.0 vCPU-hours.", "These runs were for 4 cuts of its faces together."]}}